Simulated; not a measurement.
{"formula": "HgSbF6", "space_group": "P4_2/mcm", "property": "electric field gradients and quadrupole couplings", "method": {"name": "r²SCAN", "program": "dft", "known_error": "These runs use the DFT code's usual PAW data, as the ground state did."}, "notes": ["The gradients are for atoms at rest. Vzz is the tensor's principal value of largest size. A coupling is the size of eQVzz/h, for the isotope's tabulated quadrupole moment Q (Stone, IAEA, INDC(NDS)-0833, 2021). A site's number counts its element's sites in the structure's order.", "Spin–orbit coupling is left out, which can move the gradients at and beside Hg and Sb. In our tests it moved some heavy elements' by next to nothing, and Bi's in Bi₂Se₃ by over half.", "We haven't compared a gradient at Hg with measurement, so the known error doesn't cover it.", "The gradients are those of the magnetic state, whose order, uneven filling of the orbitals or slight distortion can give a site a gradient or an asymmetry that the structure's symmetry forbids. Where it makes a site's atoms differ, the largest is given. An NQR line leaves out the hyperfine field of that order, which would split it.", "The remaining notes are on the crystal's structure and ground state.", "r²SCAN can choose the wrong magnetic order, or give one to a crystal that really has none."], "caution": "The crystal's structure or ground state is in some doubt; see the notes after the results.", "structure": {"cell": {"a": 5.178, "c": 9.677}, "sites": [["Hg", "2b", 0, 0, 0.25], ["Sb", "2c", 0.5, 0.5, 0], ["F", "4i", 0.2396, 0.2396, 0], ["F", "8o", 0.3156, 0.3156, 0.3619]], "relaxed_in": "r²SCAN", "starting_structure": "a calculated one, made by putting other elements into a structure from the Materials Project or the Crystallography Open Database and relaxing it with the learned potential PET-OMat"}, "values": {"sites": {"Hg": {"Vzz_1e21_V_per_m2": 1.61, "asymmetry": 0.19, "Vzz_axis": "along c", "isotope": "201Hg", "quadrupole_coupling_size_MHz": 15.1, "highest_NQR_line_MHz": 7.59}, "Sb": {"Vzz_1e21_V_per_m2": 1.31, "asymmetry": 0.12, "isotope": "121Sb", "quadrupole_coupling_size_MHz": 17.2, "highest_NQR_line_MHz": 5.15}, "F1": {"Vzz_1e21_V_per_m2": 15.1, "asymmetry": 0.18}, "F2": {"Vzz_1e21_V_per_m2": 17.3, "asymmetry": 0.01}}}, "ground_state": {"method": "r²SCAN", "program": "dft", "energy_above_hull_meV_per_atom": 87, "magnetic_order": "antiferromagnetic"}, "notes_on_the_results": {"notes": ["The remaining notes are on the crystal's structure and ground state.", "In its magnetic order, a distortion strains the crystal by up to 0.3%, which is averaged out in the structure that is given.", "In r²SCAN, a gap as narrow as this crystal's is often half the real one, or less."]}, "run_times": {"this_property": ["r²SCAN single point with electric field gradients (32 atoms, 72 k-points, spin-polarised): 40 s on 4 vCPUs (Intel Xeon)."]}}